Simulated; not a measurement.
{"formula": "WMo2Se6", "space_group": "P3m1", "property": "electric field gradients and quadrupole couplings", "method": {"name": "r²SCAN+rVV10", "program": "dft", "known_error": "In our tests on 74 crystals, 83 quadrupole couplings of various elements lay typically 10% from the measured ones, and within 25% four times in five, though small ones can be far off."}, "notes": ["The gradients are for atoms at rest. Vzz is the tensor's principal value of largest size. A coupling is the size of eQVzz/h, for the isotope's tabulated quadrupole moment Q (Stone, IAEA, INDC(NDS)-0833, 2021). A site's number counts its element's sites in the structure's order.", "Spin–orbit coupling is left out, which can move the gradients at and beside W. In our tests it moved some heavy elements' by next to nothing, and Bi's in Bi₂Se₃ by over half.", "We haven't compared a gradient at W with measurement, so the known error doesn't cover it."], "caution": "The crystal's structure or ground state is in some doubt; see the notes after the results.", "structure": {"cell": {"a": 3.303, "c": 20.275}, "sites": [["W", "1a", 0, 0, 0], ["Mo", "1a", 0, 0, 0.3535], ["Mo", "1b", "1/3", "2/3", 0.6765], ["Se", "1a", 0, 0, 0.5947], ["Se", "1a", 0, 0, 0.7583], ["Se", "1b", "1/3", "2/3", 0.0821], ["Se", "1b", "1/3", "2/3", 0.2718], ["Se", "1b", "1/3", "2/3", 0.4353], ["Se", "1b", "1/3", "2/3", 0.9179]], "relaxed_in": "r²SCAN+rVV10", "starting_structure": "a calculated one from the Alexandria database"}, "values": {"sites": {"W": {"Vzz_1e21_V_per_m2": -17.4, "asymmetry": 0.0}, "Mo1": {"Vzz_1e21_V_per_m2": -7.03, "asymmetry": 0.0, "Vzz_axis": "along c", "isotope": "95Mo", "quadrupole_coupling_size_MHz": 3.74, "highest_NQR_line_MHz": 1.12}, "Mo2": {"Vzz_1e21_V_per_m2": -7.11, "asymmetry": 0.0, "Vzz_axis": "along c", "isotope": "95Mo", "quadrupole_coupling_size_MHz": 3.78, "highest_NQR_line_MHz": 1.13}, "Se1": {"Vzz_1e21_V_per_m2": -10.4, "asymmetry": 0.0}, "Se2": {"Vzz_1e21_V_per_m2": -10.5, "asymmetry": 0.0}, "Se3": {"Vzz_1e21_V_per_m2": -8.83, "asymmetry": 0.0}, "Se4": {"Vzz_1e21_V_per_m2": -10.9, "asymmetry": 0.0}, "Se5": {"Vzz_1e21_V_per_m2": -10.4, "asymmetry": 0.0}, "Se6": {"Vzz_1e21_V_per_m2": -8.41, "asymmetry": 0.0}}}, "ground_state": {"method": "r²SCAN+rVV10", "program": "dft", "energy_above_hull_meV_per_atom": 9, "magnetic_order": "none"}, "notes_on_the_results": {"notes": ["By Löwdin's projections, Mo1's d orbitals hold 5.24 electrons, and dxy + dx²−y² − (dxz + dyz)/2 − dz² is +0.02, with z along the axis of Vzz; Mo2's d orbitals hold 5.24 electrons, and dxy + dx²−y² − (dxz + dyz)/2 − dz² is +0.01, with z along the axis of Vzz. These counts move charge from anions to cations, so they compare only between sites with like neighbours, and to about 0.03 electron. A positive imbalance makes Vzz more positive, but uneven p orbitals, which aren't counted, often outweigh it.", "The remaining notes are on the crystal's structure and ground state.", "At its size, the gap in r²SCAN+rVV10 is typically 20 to 40% too narrow, by our tests, and can be under half the real one."]}, "run_times": {"this_property": ["r²SCAN+rVV10 single point with electric field gradients (9 atoms, 242 k-points): 27 s on 4 vCPUs (AMD EPYC).", "r²SCAN+rVV10 single point (9 atoms, 242 k-points): 31 s on 4 vCPUs (AMD EPYC).", "Together these used 3.9 vCPU-minutes."]}}